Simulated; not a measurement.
{"formula": "Ca3Mn2O7", "space_group": "Cmc2_1", "property": "vacancy", "of": {"defect": "O vacancy", "site": ["O", "8b", 0.108, 0.0373, 0.1822], "charge": 0}, "method": {"name": "r²SCAN+U (U = 1.7 eV on Mn) supercell, relaxed in a fixed cell", "program": "dft", "known_error": ""}, "notes": ["It is in an antiferromagnetic supercell of 96 atoms that repeats every 10.5 Å.", "With a U, the energy of elemental O has a shift that is fitted to measured formation enthalpies.", "In the compound the chemical potential of O is at most its element's, and wherever it is lower, the vacancy costs less by as much.", "Only the neutral defect was calculated, though in a crystal with a gap a charged one may cost less.", "An element's sites are numbered in the order in which the structure lists them.", "The remaining notes are on the crystal's structure and ground state.", "In our tests on oxides, the gap in r²SCAN with a U missed measured ones by 0.5 eV on average, and was about as often too wide as too narrow.", "r²SCAN+U can choose the wrong magnetic order, or give one to a crystal that really has none."], "structure": {"cell": {"a": 19.328, "b": 5.244, "c": 5.243}, "sites": [["Ca", "4a", 0, 0.253, 0], ["Ca", "8b", 0.1866, 0.2562, 0.9436], ["Mn", "8b", 0.098, 0.2492, 0.4688], ["O", "4a", 0, 0.1929, 0.46], ["O", "8b", 0.0866, 0.4618, 0.7574], ["O", "8b", 0.108, 0.0373, 0.1822], ["O", "8b", 0.1955, 0.2913, 0.4743]], "relaxed_in": "r²SCAN+U (U = 1.7 eV on Mn)", "starting_structure": "a measured one from the Crystallography Open Database"}, "values": {"formation_energy_with_its_atom_put_in_its_element_eV": 2.45, "element_as": "O₂'s fitted energy", "change_of_net_moment_muB": 0.0}, "ground_state": {"method": "r²SCAN+U", "program": "dft", "energy_above_hull_meV_per_atom": 5, "magnetic_order": "antiferromagnetic"}, "notes_on_the_results": {"notes": ["Of the sites that DFT relaxed, the cheapest is O3.", "Relaxing moves the nearest atoms: 2 Mn by 0.01 Å inwards. The only distance that shortens by 0.4 Å or more, to under 3.6 Å, is O–O, from 4.03 to 3.53 Å.", "The crystal's gap in r²SCAN+U is 1.58 eV, and the vacancy leaves 2.0 electrons in it, about 0.5 eV above the valence band.", "Taken as a simple anion's, the vacancy frees two electrons. A U can hold them on single atoms, so relaxations were started with them on chosen atoms, and with none chosen. In the lowest, they go mainly to 2 Mn at 1.9 Å from the empty site. The moment within those atoms' spheres is 3.1 μB, against 2.5 in the crystal. Every start ended in that state. Other placements may be lower.", "A learned potential (PET-OMat) gave DFT its first guesses, and found no other low minimum by pushing the atoms around this vacancy. Also relaxed: O1, 0.07 eV higher (its largest move is O's 0.28 Å and its highest filled level lies about 0.9 eV above the valence band); O2, 0.21 eV higher (its largest move is O's 0.24 Å and its highest filled level lies about 0.5 eV above the valence band); O4, 0.95 eV higher (its largest move is Ca's 0.28 Å and its highest filled level lies about 1.8 eV above the valence band)."]}, "run_times": {"this_property": ["The learned potential PET-OMat, relaxations of a supercell with a vacancy (95 atoms, 4 defect positions): 79 s on 16 vCPUs (Intel Xeon).", "r²SCAN+U relaxation in a fixed cell, 13 runs (6 k-points, spin-polarised): from 39 s (95 atoms, 5 steps) to 3.3 min (95 atoms, 10 steps) on 16 vCPUs, summing to 23 min.", "r²SCAN+U single point (24 atoms, 24 k-points, spin-polarised): 39 s on 4 vCPUs (Intel Xeon).", "r²SCAN+U single point, 3 runs (spin-polarised): from 30 s (24 atoms, 72 k-points) to 4.0 min (95 atoms, 18 k-points) on 16 vCPUs, summing to 5.6 min.", "Together these used 8.2 vCPU-hours.", "Its runs, timed or not, include those on the perfect crystal, but not any shared ones behind its element's energy."]}}